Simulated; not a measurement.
{"formula": "HfZr2Zn", "space_group": "P4/mmm", "property": "plasma frequency and Fermi velocity", "method": {"name": "r²SCAN", "program": "The DFT code and BoltzTraP2 26.3.1", "known_error": "In our tests on 28 metals, its plasma frequencies missed the measured ones by 13% in the median and were mostly too high, most of all in the magnets Fe and FeSn, at 1.7 and 2.6 times the measured."}, "notes": ["BoltzTraP2 interpolated the bands from 1440 irreducible k-points. The sums over the Fermi surface are at 300 K, without spin–orbit coupling. The plasma frequency is Drude's, unscreened. All electrons are taken to have one mean free path λ, which isn't calculated. Correlations that make electrons heavier are left out."], "structure": {"cell": {"a": 3.212, "c": 8.07}, "sites": [["Hf", "1a", 0, 0, 0], ["Zr", "2h", 0.5, 0.5, 0.2719], ["Zn", "1b", 0, 0, 0.5]], "relaxed_in": "r²SCAN", "starting_structure": "a calculated one from the Alexandria database"}, "values": {"plasma_frequency_eV": 4.21, "rms_fermi_velocity_1e5_m_per_s": 3.7, "resistivity_times_mean_free_path_1e-16_ohm_m2": 11.1, "lowest_plasma_frequency_eV": 3.19, "highest_plasma_frequency_eV": 4.64, "resistivity_times_mean_free_path_along_best_axis_1e-16_ohm_m2": 9.23, "resistivity_times_mean_free_path_along_worst_axis_1e-16_ohm_m2": 18.3}, "ground_state": {"method": "r²SCAN", "program": "dft", "energy_above_hull_meV_per_atom": 34, "magnetic_order": "none"}, "notes_on_the_results": {"notes": ["The plasma frequency is 4.64 eV in the ab plane and 3.19 along c, with a root mean square of 4.21. On their own k-mesh, these sums have 1.03 states per eV and atom at the Fermi level.", "The resistivity times λ is 9.23 × 10⁻¹⁶ Ω m² in the ab plane and 18.3 along c, with a harmonic mean of 11.1."]}, "run_times": {"this_property": ["r²SCAN single point with band energies, 6 runs (4 atoms, 576 k-points): from 9 s (bands at 93 k-points) to 21 s (bands at 320 k-points) on 4 vCPUs (AMD EPYC), summing to 98 s.", "r²SCAN single point with band energies (4 atoms, 576 k-points, bands at 1,440 k-points): 11 s on 16 vCPUs (AMD EPYC).", "BoltzTraP2, band interpolation and Boltzmann transport, 4 runs (4 atoms, 5 bands): from 5 s (234 irreducible k-points) to 15 s (1,440 irreducible k-points) on 4 vCPUs (Intel Xeon), summing to 32 s.", "Together these used 12 vCPU-minutes."]}}